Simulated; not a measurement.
{"formula": "LaCoIn", "space_group": "C2/m", "property": "magnetic moments under pressure", "method": {"name": "r²SCAN, from cells of slightly less and more volume with the shape and atoms relaxed, at 0 K", "program": "dft", "known_error": "In our tests of r²SCAN on three strongly magnetic metals, the net moment's fall with pressure was within 12% of the measured one in two of them, but three times too small in YFe₂, and in 29 crystals whose d ln m/d ln V was 1 or more, another meta-GGA found no magnetic order in half, and typically differed by a factor of two in the rest."}, "notes": ["The remaining notes are on the crystal's structure and ground state.", "r²SCAN puts the magnetic metals Cr, Fe and Co too low in energy beside many of their compounds, so one that has been made can seem unstable, most of all where that element is among its competing phases.", "r²SCAN can give a metal moments that are too large, or that the real one lacks, and can choose the wrong order."], "values": {"log_moment_slope_with_log_volume": 2.68, "hydrostatic_bulk_modulus_GPa": 59.1}, "structure": {"cell": {"a": 11.979, "b": 4.566, "c": 5.059, "beta": 101.81}, "sites": [["La", "4i", 0.1324, 0, 0.3103], ["Co", "4i", 0.2037, 0, 0.9071], ["In", "4i", 0.4159, 0, 0.2056]], "relaxed_in": "r²SCAN", "starting_structure": "a calculated one from the Alexandria database"}, "ground_state": {"method": "r²SCAN", "program": "dft", "energy_above_hull_meV_per_atom": 111, "magnetic_order": "antiferromagnetic"}, "notes_on_the_results": {"notes": ["With 2% less and more volume (steps of 0.02 in ln V), and the shape and atoms relaxed, in the same magnetic order, the pressure changes by +1.23 and −1.13 GPa, which is a bulk modulus of 59.1 GPa. Each 1% of volume changes a by 0.42%, b by 0.10% and c by 0.41%, and the angles too.", "The integral of the spin density's size, which is 0.36 μB per atom, changes by −5.97% when squeezed and by +4.75% when stretched, so d ln m/d ln V is 2.68."]}, "run_times": {"this_property": ["r²SCAN relaxation in a fixed cell, 7 runs (12 atoms, 375 k-points, spin-polarised): from 53 s to 84 s (both of those: 4 steps) on 16 vCPUs (AMD EPYC), summing to 8.1 min."]}}